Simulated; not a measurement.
{"formula": "Se2O2F2", "space_group": "C2", "property": "infrared spectrum", "method": {"name": "r²SCAN+rVV10, from the harmonic vibrations at Γ and the Born charges, with the response to a field in r²SCAN", "program": "dft", "known_error": "In our tests of r²SCAN on 200 measured infrared and Raman lines of 41 crystals, half of the frequencies were within 1.6% and nine in ten within 7%, soft ones worst, but no intensity was compared with a measurement."}, "notes": ["By symmetry, the optical modes are 8A + 7B, seen in both Raman and infrared spectra.", "Only a few kinds of bond are examined in naming a mode's motion, so it may also stretch others.", "The lines are at their harmonic, transverse frequencies. Stability away from Γ wasn't calculated. Intensities are areas, averaged over directions and for a mole of the formula as it's written. A relative one has the largest as 100. Brackets give the direction of the field that is absorbed. Only the main shares of the kinetic energy are given.", "The remaining notes are on the crystal's structure and ground state.", "The gap in r²SCAN+rVV10 is typically 20 to 30% too narrow, by our tests."], "caution": "Some of these results are doubtful; see the notes after them.", "values": {"infrared_active_lines": 15, "strongest_line_cm-1": 815, "its_intensity_km_per_mol": 888, "total_intensity_km_per_mol": 3494, "highest_polar_longitudinal_frequency_cm-1": 883, "lines": [{"frequency_cm-1": 79, "symmetry": "A (∥ b)", "relative_intensity": 4, "raman_active": true, "kinetic_energy": "F 60%, O 33%", "motion": "turns SeOF groups"}, {"frequency_cm-1": 122, "symmetry": "B (⊥ b)", "relative_intensity": 5, "raman_active": true, "kinetic_energy": "Se 53%, F 32%", "motion": "shifts SeOF groups"}, {"frequency_cm-1": 124, "symmetry": "A (∥ b)", "relative_intensity": 10, "raman_active": true, "kinetic_energy": "Se 71%, F 23%", "motion": "shifts SeOF groups"}, {"frequency_cm-1": 162, "symmetry": "B (⊥ b)", "relative_intensity": 0, "raman_active": true, "kinetic_energy": "F 50%, O 45%", "motion": "turns SeOF groups"}, {"frequency_cm-1": 167, "symmetry": "A (∥ b)", "relative_intensity": 1, "raman_active": true, "kinetic_energy": "F 47%, O 35%, Se 19%", "motion": "shifts SeOF groups"}, {"frequency_cm-1": 198, "symmetry": "B (⊥ b)", "relative_intensity": 8, "raman_active": true, "kinetic_energy": "F 78%, Se 17%", "motion": "turns SeOF groups"}, {"frequency_cm-1": 214, "symmetry": "A (∥ b)", "relative_intensity": 0, "raman_active": true, "kinetic_energy": "O 52%, Se 26%, F 22%", "motion": "turns SeOF groups"}, {"frequency_cm-1": 250, "symmetry": "A (∥ b)", "relative_intensity": 0, "raman_active": true, "kinetic_energy": "Se 67%, F 31%", "motion": "turns SeOF groups"}, {"frequency_cm-1": 286, "symmetry": "B (⊥ b)", "relative_intensity": 3, "raman_active": true, "kinetic_energy": "O 45%, Se 43%", "motion": "turns SeOF groups"}, {"frequency_cm-1": 388, "symmetry": "A (∥ b)", "relative_intensity": 2, "raman_active": true, "kinetic_energy": "O 75%, F 16%", "motion": "bends SeOF groups"}, {"frequency_cm-1": 399, "symmetry": "B (⊥ b)", "relative_intensity": 60, "raman_active": true, "kinetic_energy": "O 75%", "motion": "bends SeOF groups"}, {"frequency_cm-1": 509, "symmetry": "B (⊥ b)", "relative_intensity": 91, "raman_active": true, "kinetic_energy": "F 82%", "motion": "stretches Se–F"}, {"frequency_cm-1": 560, "symmetry": "A (∥ b)", "relative_intensity": 11, "raman_active": true, "kinetic_energy": "F 84%, Se 16%", "motion": "stretches Se–F"}, {"frequency_cm-1": 793, "symmetry": "A (∥ b)", "relative_intensity": 97, "raman_active": true, "kinetic_energy": "O 83%, Se 17%", "motion": "stretches Se–O"}, {"frequency_cm-1": 815, "symmetry": "B (⊥ b)", "relative_intensity": 100, "raman_active": true, "kinetic_energy": "O 83%", "motion": "stretches Se–O"}]}, "structure": {"cell": {"a": 7.662, "b": 4.371, "c": 6.544, "beta": 121.02}, "sites": [["Se", "4c", 0.1921, 0, 0.1719], ["O", "4c", 0.2331, 0.3478, 0.1058], ["F", "4c", 0.1096, 0.1377, 0.3673]], "relaxed_in": "r²SCAN+rVV10", "starting_structure": "a calculated one from the Alexandria database"}, "ground_state": {"method": "r²SCAN+rVV10", "program": "dft", "energy_above_hull_meV_per_atom": 122, "magnetic_order": "none"}, "notes_on_the_results": {"notes": ["The second strongest line, at 793 cm⁻¹, is 97% as strong as the strongest, so a small error could make them change places.", "The Born charges, as means over directions and each element's atoms, are 2.76 for Se, −1.60 for O and −1.16 for F. A line's dipole needn't follow from the mean Born charges, since their principal values run from 0.70 to 4.42 for Se, from −3.77 to −0.10 for O and from −2.32 to −0.55 for F."]}, "run_times": {"this_property": ["r²SCAN+rVV10 finite-difference Γ-point phonons with their ground state (6 atoms, 144 k-points): 58 s on 16 vCPUs (Intel Xeon).", "r²SCAN DFPT permittivity and Born charges with their ground state (6 atoms, 144 k-points, further k-points of its own for the field's response): 26 s on 16 vCPUs (Intel Xeon).", "Together these used 22 vCPU-minutes."]}}